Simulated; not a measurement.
{"formula": "C28H40N4O4", "space_group": "P-1", "property": "electric field gradients and quadrupole couplings", "method": {"name": "r²SCAN+rVV10", "program": "dft", "known_error": "In our tests on 74 crystals, 83 quadrupole couplings of various elements lay typically 10% from the measured ones, and within 25% four times in five, though small ones can be far off."}, "notes": ["The gradients are for atoms at rest. Vzz is the tensor's principal value of largest size. A coupling is the size of eQVzz/h, for the isotope's tabulated quadrupole moment Q (Stone, IAEA, INDC(NDS)-0833, 2021). A site's number counts its element's sites in the structure's order.", "Our tests had no ²H, and no ¹⁴N in a molecule. Where water or a CH₃, NH₃ or NH₄ group turns, a measured coupling is an average, and can be far smaller.", "The remaining notes are on the crystal's structure and ground state.", "In a crystal of molecules, the gap in r²SCAN+rVV10 was typically 35 to 45% narrower than by G₀W₀ in our tests."], "caution": "Some of these results are doubtful; see the notes after them.", "structure": {"cell": {"a": 6.033, "b": 8.045, "c": 13.99, "alpha": 100.59, "beta": 96.59, "gamma": 103.2}, "sites": [["C", "2i", 0.0127, 0.4275, 0.317], ["C", "2i", 0.0853, 0.3768, 0.2286], ["C", "2i", 0.0944, 0.1004, 0.6704], ["C", "2i", 0.1338, 0.4099, 0.4047], ["C", "2i", 0.1871, 0.0899, 0.7747], ["C", "2i", 0.2625, 0.0665, 0.6001], ["C", "2i", 0.2763, 0.306, 0.2251], ["C", "2i", 0.2575, 0.7011, 0.0409], ["C", "2i", 0.325, 0.3394, 0.4019], ["C", "2i", 0.3505, 0.2454, 0.1281], ["C", "2i", 0.3953, 0.2882, 0.3127], ["C", "2i", 0.4067, 0.8157, 0.2576], ["C", "2i", 0.4246, 0.2157, 0.8125], ["C", "2i", 0.499, 0.1939, 0.6381], ["H", "2i", -0.0065, 0.3893, 0.1602], ["H", "2i", 0.0735, 0.9937, 0.3547], ["H", "2i", 0.066, 0.2302, 0.6702], ["H", "2i", 0.1372, 0.5203, 0.6801], ["H", "2i", 0.0674, 0.1166, 0.8253], ["H", "2i", 0.1271, 0.7466, 0.0781], ["H", "2i", 0.1961, 0.0791, 0.5265], ["H", "2i", 0.203, 0.957, 0.7749], ["H", "2i", 0.2335, 0.718, 0.9655], ["H", "2i", 0.2467, 0.5646, 0.043], ["H", "2i", 0.2773, 0.9313, 0.5933], ["H", "2i", 0.2407, 0.7197, 0.2321], ["H", "2i", 0.417, 0.3279, 0.4706], ["H", "2i", 0.395, 0.2191, 0.9617], ["H", "2i", 0.3775, 0.8308, 0.4109], ["H", "2i", 0.3776, 0.9452, 0.2572], ["H", "2i", 0.4129, 0.3519, 0.8225], ["H", "2i", 0.4836, 0.3273, 0.6385], ["H", "2i", 0.4933, 0.9408, 0.0944], ["H", "2i", 0.5436, 0.234, 0.3094], ["O", "2i", 0.2618, 0.2885, 0.0533], ["O", "2i", 0.4979, 0.1569, 0.129], ["N", "2i", 0.0777, 0.4593, 0.4989], ["N", "2i", 0.4913, 0.8094, 0.0878]], "relaxed_in": "r²SCAN+rVV10", "starting_structure": "a measured one from the Crystallography Open Database"}, "values": {"sites": {"C1": {"Vzz_1e21_V_per_m2": 3.04, "asymmetry": 0.15}, "C2": {"Vzz_1e21_V_per_m2": 3.35, "asymmetry": 0.04}, "C3": {"Vzz_1e21_V_per_m2": -0.54, "asymmetry": 0.93}, "C4": {"Vzz_1e21_V_per_m2": -2.54, "asymmetry": 0.7}, "C5": {"Vzz_1e21_V_per_m2": 0.64, "asymmetry": 0.98}, "C6": {"Vzz_1e21_V_per_m2": -0.4, "asymmetry": 0.05}, "C7": {"Vzz_1e21_V_per_m2": 3.04, "asymmetry": 0.21}, "C8": {"Vzz_1e21_V_per_m2": 3.74, "asymmetry": 0.12}, "C9": {"Vzz_1e21_V_per_m2": 3.15, "asymmetry": 0.18}, "C10": {"Vzz_1e21_V_per_m2": 3.6, "asymmetry": 0.17}, "C11": {"Vzz_1e21_V_per_m2": 3.29, "asymmetry": 0.03}, "C12": {"Vzz_1e21_V_per_m2": 0.58, "asymmetry": 0.96}, "C13": {"Vzz_1e21_V_per_m2": 3.27, "asymmetry": 0.04}, "C14": {"Vzz_1e21_V_per_m2": 0.47, "asymmetry": 0.94}, "H1": {"Vzz_1e21_V_per_m2": 2.92, "asymmetry": 0.03, "isotope": "2H", "quadrupole_coupling_size_MHz": 0.202, "highest_NQR_line_MHz": 0.153}, "H2": {"Vzz_1e21_V_per_m2": 2.77, "asymmetry": 0.02, "isotope": "2H", "quadrupole_coupling_size_MHz": 0.191, "highest_NQR_line_MHz": 0.144}, "H3": {"Vzz_1e21_V_per_m2": 2.72, "asymmetry": 0.01, "isotope": "2H", "quadrupole_coupling_size_MHz": 0.188, "highest_NQR_line_MHz": 0.141}, "H4": {"Vzz_1e21_V_per_m2": 2.88, "asymmetry": 0.03, "isotope": "2H", "quadrupole_coupling_size_MHz": 0.199, "highest_NQR_line_MHz": 0.151}, "H5": {"Vzz_1e21_V_per_m2": 2.76, "asymmetry": 0.03, "isotope": "2H", "quadrupole_coupling_size_MHz": 0.191, "highest_NQR_line_MHz": 0.144}, "H6": {"Vzz_1e21_V_per_m2": 2.85, "asymmetry": 0.07, "isotope": "2H", "quadrupole_coupling_size_MHz": 0.197, "highest_NQR_line_MHz": 0.151}, "H7": {"Vzz_1e21_V_per_m2": 2.77, "asymmetry": 0.02, "isotope": "2H", "quadrupole_coupling_size_MHz": 0.191, "highest_NQR_line_MHz": 0.144}, "H8": {"Vzz_1e21_V_per_m2": 2.64, "asymmetry": 0.02, "isotope": "2H", "quadrupole_coupling_size_MHz": 0.182, "highest_NQR_line_MHz": 0.138}, "H9": {"Vzz_1e21_V_per_m2": 2.77, "asymmetry": 0.07, "isotope": "2H", "quadrupole_coupling_size_MHz": 0.192, "highest_NQR_line_MHz": 0.147}, "H10": {"Vzz_1e21_V_per_m2": 2.58, "asymmetry": 0.08, "isotope": "2H", "quadrupole_coupling_size_MHz": 0.178, "highest_NQR_line_MHz": 0.137}, "H11": {"Vzz_1e21_V_per_m2": 2.72, "asymmetry": 0.01, "isotope": "2H", "quadrupole_coupling_size_MHz": 0.188, "highest_NQR_line_MHz": 0.141}, "H12": {"Vzz_1e21_V_per_m2": 2.77, "asymmetry": 0.02, "isotope": "2H", "quadrupole_coupling_size_MHz": 0.192, "highest_NQR_line_MHz": 0.145}, "H13": {"Vzz_1e21_V_per_m2": 2.88, "asymmetry": 0.05, "isotope": "2H", "quadrupole_coupling_size_MHz": 0.199, "highest_NQR_line_MHz": 0.151}, "H14": {"Vzz_1e21_V_per_m2": 1.84, "asymmetry": 0.06, "isotope": "2H", "quadrupole_coupling_size_MHz": 0.127, "highest_NQR_line_MHz": 0.097}, "H15": {"Vzz_1e21_V_per_m2": 2.74, "asymmetry": 0.02, "isotope": "2H", "quadrupole_coupling_size_MHz": 0.19, "highest_NQR_line_MHz": 0.143}, "H16": {"Vzz_1e21_V_per_m2": 2.67, "asymmetry": 0.02, "isotope": "2H", "quadrupole_coupling_size_MHz": 0.185, "highest_NQR_line_MHz": 0.139}, "H17": {"Vzz_1e21_V_per_m2": 2.61, "asymmetry": 0.06, "isotope": "2H", "quadrupole_coupling_size_MHz": 0.18, "highest_NQR_line_MHz": 0.138}, "H18": {"Vzz_1e21_V_per_m2": 2.67, "asymmetry": 0.02, "isotope": "2H", "quadrupole_coupling_size_MHz": 0.185, "highest_NQR_line_MHz": 0.139}, "H19": {"Vzz_1e21_V_per_m2": 2.36, "asymmetry": 0.06, "isotope": "2H", "quadrupole_coupling_size_MHz": 0.163, "highest_NQR_line_MHz": 0.125}, "H20": {"Vzz_1e21_V_per_m2": 2.88, "asymmetry": 0.03, "isotope": "2H", "quadrupole_coupling_size_MHz": 0.199, "highest_NQR_line_MHz": 0.151}, "O1": {"Vzz_1e21_V_per_m2": -12.3, "asymmetry": 0.54, "isotope": "17O", "quadrupole_coupling_size_MHz": 7.6, "highest_NQR_line_MHz": 2.17}, "O2": {"Vzz_1e21_V_per_m2": -13.8, "asymmetry": 0.46, "isotope": "17O", "quadrupole_coupling_size_MHz": 8.54, "highest_NQR_line_MHz": 2.46}, "N1": {"Vzz_1e21_V_per_m2": -10.8, "asymmetry": 0.35, "Vzz_axis": "at 59° to its shortest bond (to N)", "isotope": "14N", "quadrupole_coupling_size_MHz": 5.34, "highest_NQR_line_MHz": 4.48}, "N2": {"Vzz_1e21_V_per_m2": -3.09, "asymmetry": 0.99, "isotope": "14N", "quadrupole_coupling_size_MHz": 1.53, "highest_NQR_line_MHz": 1.52}}}, "ground_state": {"method": "r²SCAN+rVV10", "program": "dft", "energy_above_hull_meV_per_atom": 132, "magnetic_order": "none"}, "notes_on_the_results": {"notes": ["By Löwdin's projections, N1's p orbital along the axis of Vzz holds 1.56 electrons, and the two across it 1.06 each on average; N2's p orbital along the axis of Vzz holds 1.43 electrons, and the two across it 1.27 each on average. These counts move charge from anions to cations, so they compare only between sites with like neighbours, and to about 0.03 electron. In our tests such counts followed large changes of a gradient, but not always those of about 10%.", "Where the asymmetry is near 1, Vzz's sign and axis say little.", "The remaining notes are on the crystal's structure and ground state.", "Its volume ends 8% smaller and its cell's a ends 6% shorter than in the measured structure from which it began. The calculation leaves out thermal and zero-point expansion."]}, "run_times": {"this_property": ["r²SCAN+rVV10 single point with electric field gradients (76 atoms, 80 k-points): 23 s on 16 vCPUs (AMD EPYC).", "r²SCAN+rVV10 single point (76 atoms, 80 k-points): 76 s on 16 vCPUs (Intel Xeon).", "Together these used 26 vCPU-minutes."]}}